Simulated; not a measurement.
{"film": "amorphous In–Zn oxide (In:Zn = 1:5)", "defect": "one H in an oxygen vacancy", "method": "Plane-wave PAW DFT in VASP 6.6.1, with the potentials In_d, Ga_d_GW, Zn, O and H, at 450 eV, in a periodic amorphous cell of about 72 metal atoms, made self-consistent at the one k-point (¼, ¼, ¼). Each run begins with a rough one in PBEsol, which in a charged cell gives a BRMIX warning, as it starts from neutral atoms. Every run is a single point at a structure that r²SCAN relaxed in our DFT code, in a cell that a learned potential had quenched. A defect's structure is a minimum from a search about one site. It needn't be the lowest there, nor its charge the stable one. The cell has one defect for about 100 O, and a uniform background cancels any charge. Its O are matched to the perfect film's by the least movement, which also names any vacant site, and a distance from the defect is from the nearest of that site and its H. r²SCAN and LAK are meta-GGAs, and HSE06 is a screened hybrid. A hyperfine coupling, as ESR or ENDOR sees it, is between the cell's one unpaired electron and a nucleus, with the atoms at rest, scalar relativity and no spin–orbit coupling. It has an isotropic (Fermi contact) part and a dipolar one, and its principal values include both. The core's polarisation is included for O, and left out for the metals. The nuclear g-factors are 5.586 for ¹H, −0.758 for ¹⁷O, 1.231 for ¹¹⁵In, 1.344 for ⁶⁹Ga and 0.350 for ⁶⁷Zn, from PySCF's table. An atom's spin is that within its own sphere, so the atoms' spins add up to less than one, and H's small sphere holds only about 37% of a neutral H atom's. The spread is the share of the atoms over which the spin lies, by the participation ratio of their spins' sizes. The pattern's standard deviation is that in field of all the ESR lines together, resolved splittings included, from the couplings of all the cell's In, Ga and H, taken as those isotopes, over all directions, at a g of 2 and in a much greater field. It isn't one line's width, and where one nucleus gives most of it, ESR may see separate lines. In, Ga and Zn count as bonded to O within 2.65, 2.35 and 2.5 Å, and to H within 2.45, 2.2 and 2.25, and H to O within 1.3.", "film's_making": "The film is modelled by 6 cubic, periodic and stoichiometric cells of 150 atoms, with no surface and no hydrogen of their own. A learned potential cooled each from a melt, at 30 K/ps from 1,900 to 700 K, at no pressure. Most compositions were cooled more slowly, but those like this one then tend to crystallise. 2 more of this film's cells were dropped for beginning to crystallise. r²SCAN relaxed the cells to zero pressure, though a cube keeps a shear stress of about 1 GPa, and aged them: it put a vacancy (neutral, and +2) or a proton at each O, or a hydride beside each metal atom, relaxed, undid that and relaxed again, and kept any form that was over 0.04 eV lower with no O–O or metal–metal bond. A wider search can still find lower ones. A sputtered or ALD film isn't made so, and its structure may differ.", "known_errors": "Such a form is almost never the stable one, and many sites have none. Of about 2,100, 99% lay over the mean of the two neighbouring charges in HSE06, and a neutral H atom by 1.7 to 3.2 eV. In eight small radicals in r²SCAN, each element's largest principal values were on average within 3% of those of PySCF with all electrons. In another, whose spin lies in a p orbital of O, r²SCAN's isotropic part there was 50% too large, and HSE06's 4%. At a Zn with spin in its d shell, the core's term that is left out can exceed the isotropic coupling. In six defects' cells in r²SCAN, four k-points moved the largest isotropic coupling by at most 3%, though in three the gap closed, so a larger cell, which wasn't tried, might not hold the electron so. LAK's and HSE06's values are at r²SCAN's structure, and would differ at their own. No second code has repeated a film.", "lab_check": "Against the largest principal values at ten nuclei, of interstitial Zn in ZnSe, H in CaF₂, muonium in MgO and the radicals ZnH, GaO and InO, HSE06's median miss was 5%, with eight within 30%, which passes our bars of 15% and three quarters. r²SCAN's was 5%, and LAK's 6%. But the only Ga and In among them, in GaO and InO, were 46 and 68% too small in HSE06, 30 and 44% in r²SCAN, and 10 and 12% in LAK. We found no measured coupling of a vacancy, or in a film.", "series": "Hyperfine couplings: single H atoms in oxygen vacancies in amorphous In–Zn oxide (In:Zn = 1:5)", "cell": {"name": "cell 4, site 79", "atoms_with_no_defect": "In12 Zn60 O78", "side_Å": 12.29, "film's_density_g/cm³": 5.92}, "charge": "0", "hydrogen_is": "H on metal", "metals_about_the_vacant_site_in_the_perfect_film": "InZn3", "atoms_within_4_Å_of_the_defect_or_described_below,_by_their_numbers_in_this_cell,_xyz_in_Å": "the vacant site: 0.31 0.28 0.14; H 149: 0.00 0.00 0.00; Zn 16: -0.57 -0.85 1.43; Zn 61: -1.40 -0.45 -1.03; Zn 60: 2.13 -0.80 -0.47; O 108: 2.03 -1.04 1.61; O 109: -2.49 -0.92 0.50; O 90: 1.94 0.35 -2.02; In 4: 1.71 2.39 1.16; O 84: -0.37 -2.73 1.07; O 115: -2.14 1.20 -1.66; O 105: -0.71 -1.82 -2.26; Zn 36: -1.83 2.47 0.09; O 104: -0.38 2.96 1.49; O 117: -1.20 0.31 2.88; Zn 25: -0.20 -3.09 -0.83; Zn 48: 0.57 -0.59 -3.17; O 86: 1.83 -2.76 -0.73; Zn 30: -3.00 0.36 1.86; O 129: 1.74 3.43 -0.72; O 72: 1.61 1.68 3.18; Zn 42: 1.59 -3.00 1.25; Zn 27: -0.95 2.03 -2.91; Zn 43: 2.11 -0.27 3.38; Zn 58: 4.30 1.15 -0.06; In 10: 6.04 -1.51 -1.24; In 3: -5.22 2.24 -0.17; O 78: 3.40 3.62 1.58", "about_this_form": ["In r²SCAN this form's highest filled level lies over the conduction edge or within 0.3 eV of it, so in a larger cell the band may take its electrons."], "electrons": "one more than O²⁻, OH⁻, H⁻ and H₂ need", "spin's_spread": {"r²SCAN": 0.073, "LAK": 0.065, "HSE06": 0.057}, "atom_with_the_most_spin_in_its_sphere": {"r²SCAN": "In 4", "LAK": "In 4", "HSE06": "In 4"}, "nuclei,_which_are_any_H_and_the_atoms_with_the_most_spin_or_contact_density": [{"nucleus": "¹H of atom 149", "neighbours_(and_how_many_O_each_metal_has)": "Zn at 1.75 Å (3 O), Zn at 1.80 Å (3 O); nearest O at 2.70 and 2.79 Å", "spin_in_s,_p_and_d": {"r²SCAN": "0.006 0.000 0.000", "LAK": "0.005 0.000 0.000", "HSE06": "0.005 0.000 0.000"}, "isotropic_coupling_MHz": {"r²SCAN": 22.9, "LAK": 21.7, "HSE06": 18.8}, "principal_values_MHz": {"r²SCAN": [21.2, 21.3, 26.2], "LAK": [19.9, 20.0, 25.1], "HSE06": [16.7, 16.8, 22.7]}}, {"nucleus": "¹¹⁵In of atom 4", "neighbours": "O at 2.13, 2.14, 2.15 and 2.20 Å; nearest metal Zn at 2.98 Å", "from_the_defect_Å": 2.73, "in_the_perfect_film": "O at 2.13, 2.14, 2.14, 2.18 and 2.18 Å; nearest metal Zn at 2.95 Å", "moved_from_there_Å": 0.66, "spin_in_s,_p_and_d": {"r²SCAN": "0.076 0.058 0.009", "LAK": "0.082 0.067 0.007", "HSE06": "0.094 0.061 0.010"}, "isotropic_coupling_MHz": {"r²SCAN": 2344, "LAK": 2380, "HSE06": 2645}, "principal_values_MHz": {"r²SCAN": [2279, 2281, 2470], "LAK": [2307, 2310, 2524], "HSE06": [2573, 2574, 2788]}}, {"nucleus": "⁶⁷Zn of atom 58", "neighbours": "O at 1.92, 1.96 and 1.97 Å; nearest metal Zn at 2.91 Å", "from_the_defect_Å": 4.09, "in_the_perfect_film": "O at 1.91, 1.97, 2.00 and 2.02 Å; nearest metal Zn at 2.74 Å", "moved_from_there_Å": 0.03, "spin_in_s,_p_and_d": {"r²SCAN": "0.035 0.036 0.008", "LAK": "0.035 0.038 0.008", "HSE06": "0.036 0.037 0.007"}, "isotropic_coupling_MHz": {"r²SCAN": 159, "LAK": 155, "HSE06": 156}, "principal_values_MHz": {"r²SCAN": [151, 154, 172], "LAK": [146, 149, 171], "HSE06": [148, 151, 170]}}, {"nucleus": "¹⁷O of atom 129", "neighbours_(and_how_many_O_each_metal_has)": "Zn at 2.08 Å (4 O), In at 2.08 Å (5 O), In at 2.15 Å (4 O), In at 2.25 Å (5 O)", "from_the_defect_Å": 3.57, "in_the_perfect_film": "Zn at 2.06 Å (4 O), In at 2.09 Å (5 O), In at 2.18 Å (5 O), In at 2.22 Å (5 O)", "moved_from_there_Å": 0.32, "spin_in_s,_p_and_d": {"r²SCAN": "0.006 0.058 0.000", "LAK": "0.007 0.062 0.000", "HSE06": "0.008 0.060 0.000"}, "isotropic_coupling_MHz": {"r²SCAN": -57.4, "LAK": -60.2, "HSE06": -64.7}, "principal_values_MHz": {"r²SCAN": [-46.0, -46.2, -80.1], "LAK": [-48.8, -48.9, -82.8], "HSE06": [-52.3, -52.7, -89.0]}}, {"nucleus": "¹⁷O of atom 78", "neighbours_(and_how_many_O_each_metal_has)": "Zn at 1.98 Å (4 O), Zn at 2.02 Å (4 O), Zn at 2.02 Å (4 O), In at 2.13 Å (4 O)", "from_the_defect_Å": 4.78, "in_the_perfect_film": "Zn at 1.97 Å (4 O), Zn at 2.02 Å (4 O), Zn at 2.02 Å (4 O), In at 2.14 Å (5 O)", "moved_from_there_Å": 1.29, "spin_in_s,_p_and_d": {"r²SCAN": "0.004 0.046 0.000", "LAK": "0.004 0.048 0.000", "HSE06": "0.005 0.045 0.000"}, "isotropic_coupling_MHz": {"r²SCAN": -37.2, "LAK": -39.0, "HSE06": -41.6}, "principal_values_MHz": {"r²SCAN": [-27.8, -28.0, -55.8], "LAK": [-30.0, -30.0, -57.1], "HSE06": [-32.1, -32.3, -60.4]}}, {"nucleus": "¹¹⁵In of atom 10", "neighbours": "O at 2.18, 2.18, 2.19, 2.19, 2.21 and 2.27 Å; nearest metal Zn at 3.11 Å", "from_the_defect_Å": 6.16, "in_the_perfect_film": "O at 2.17, 2.18, 2.18, 2.20, 2.22 and 2.29 Å; nearest metal Zn at 3.15 Å", "moved_from_there_Å": 0.04, "spin_in_s,_p_and_d": {"r²SCAN": "0.002 0.001 0.001", "LAK": "0.002 0.001 0.001", "HSE06": "0.002 0.001 0.001"}, "isotropic_coupling_MHz": {"r²SCAN": 74.4, "LAK": 56.8, "HSE06": 64.0}, "principal_values_MHz": {"r²SCAN": [72.9, 73.2, 77.0], "LAK": [55.2, 55.4, 59.6], "HSE06": [62.5, 62.7, 66.8]}}, {"nucleus": "¹¹⁵In of atom 3", "neighbours": "O at 2.15, 2.16, 2.21, 2.22, 2.26 and 2.31 Å; nearest metal Zn at 2.98 Å", "from_the_defect_Å": 5.68, "in_the_perfect_film": "O at 2.14, 2.14, 2.15, 2.25, 2.26 and 2.30 Å; nearest metal Zn at 2.96 Å", "moved_from_there_Å": 0.05, "spin_in_s,_p_and_d": {"r²SCAN": "0.002 0.000 0.000", "LAK": "0.002 0.000 0.000", "HSE06": "0.002 0.000 0.000"}, "isotropic_coupling_MHz": {"r²SCAN": 66.5, "LAK": 45.8, "HSE06": 54.7}, "principal_values_MHz": {"r²SCAN": [66.3, 66.5, 66.7], "LAK": [45.6, 45.8, 46.0], "HSE06": [54.5, 54.6, 55.0]}}], "ESR_pattern's_standard_deviation_mT": {"whole": {"r²SCAN": 241.1, "LAK": 244.7, "HSE06": 271.9}, "without_the_nucleus_that_adds_most": {"r²SCAN": 15.2, "LAK": 10.5, "HSE06": 12.4}}, "run_times": ["r²SCAN single point with spin, and hyperfine couplings, in VASP (150 atoms): 1,830 s on 16 vCPUs (AMD EPYC).", "LAK single point with spin, and hyperfine couplings, in VASP (150 atoms): 2,175 s on 16 vCPUs (AMD EPYC).", "HSE06 single point with spin, and hyperfine couplings, in VASP (150 atoms): 2,777 s on 32 vCPUs (AMD EPYC)."]}